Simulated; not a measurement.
{"formula": "Np2PuO6", "space_group": "Immm", "property": "refractive index and optical absorption", "method": {"name": "r²SCAN by independent particles, moved to HSE06's gap, without excitons, local fields, phonons or spin–orbit coupling", "program": "dft", "known_error": "We have no test on magnets, and in our tests on 54 other crystals with direct gaps over 1.2 eV, it missed the refractive index measured below the gap by 3% on average."}, "notes": ["Spin–orbit coupling, which is left out, splits a partly filled f shell, and may change the gap and this spectrum markedly.", "The onsets share the error of HSE06's gap. In our tests on four magnetic dioxides of actinides, HSE06 missed the measured gap by 0.3 eV on average.", "The remaining notes are on the crystal's structure and ground state.", "A partly filled 5f shell has several states in r²SCAN, and a calculation can end in one that is up to 0.1 eV per atom above the lowest, with another gap and another ranking of the magnetic orders.", "The ground state's moments on neptunium and plutonium are the spins alone, without the orbital moments that spin–orbit coupling brings. The real moments on neptunium and plutonium, and their order, may be quite different, or they may vanish.", "r²SCAN puts the filled 5f levels of neptunium and plutonium too high and the empty ones too low, so the real gap may be much wider than r²SCAN's, as it was by 1.5 to 2 eV in our tests of three dioxides.", "r²SCAN can choose the wrong magnetic order, or give one to a crystal that really has none."], "caution": "Some of these results are doubtful; see the notes after them.", "values": {"refractive_index_at_long_wavelengths": 2.37, "electronic_permittivity": 5.62, "refractive_index_at_589_nm": 2.69, "refractive_index_at_589_nm_by_polarisation": {"along a": 2.52, "along b": 2.74, "along c": 2.8}, "birefringence_at_long_wavelengths": 0.15, "birefringence_at_589_nm": 0.43, "abbe_number": null, "onset_of_direct_absorption_at_1_per_μm_eV": 2.31, "onset_above_band_gap_eV": 0.05, "onset_of_direct_absorption_at_10_per_μm_eV": 2.33, "direct_absorption_at_589_nm_per_μm": 0, "efficiency_of_an_ideal_solar_cell_0.5_μm_thick_by_direct_absorption_percent": 15.8}, "structure": {"cell": {"a": 3.846, "b": 5.419, "c": 11.459}, "sites": [["Np", "4i", 0, 0, 0.3336], ["Pu", "2a", 0, 0, 0], ["O", "4h", 0, 0.2485, 0.5], ["O", "8l", 0, 0.2493, 0.1667]], "relaxed_in": "r²SCAN", "starting_structure": "a calculated one from the Alexandria database"}, "ground_state": {"method": "r²SCAN", "program": "dft", "energy_above_hull_meV_per_atom": 0, "magnetic_order": "antiferromagnetic"}, "notes_on_the_results": {"notes": ["Every transition is moved up by 1.69 eV, which makes the least direct gap 2.31 eV, as in HSE06. The band gap in HSE06 is 2.25 eV, and without phonons nothing is absorbed between the two.", "The transition across r²SCAN's least direct gap is weak: its Kane energy 2|p|²/m is 0.03 eV, as a mean over polarisations (0.02 along a, 0.07 along b and 0.00 along c). That is summed over the 2 transitions within about 0.03 eV of the lowest. No transition at that point up to 3.0 eV higher has a mean Kane energy of 1 eV. But absorption is strong just above that gap, so the transition across the least direct gap doesn't describe the edge.", "The polarisations' onsets lie close together: their spread, from where one reaches 1 per μm to where all do, is 0.05 eV.", "Up to 9 eV, the mean ε₂, smoothed by 0.1 eV, has peaks of 3.7 at 2.6 eV and 5.2 at 7.6 eV.", "The mean index rises by 0.1109 from 656 to 486 nm, for an Abbe number of 15.3, which doesn't count, since the crystal absorbs at or near those wavelengths.", "Sunlight (AM1.5G) offers 9.7 mA/cm² above the band gap of 2.25 eV, of which a film 500 nm thick on a mirror, with no reflection at its front, absorbs 8.8 by direct transitions. With only the radiative loss of a perfect absorber with that gap, a film's efficiency would be 15.8%. That is as uncertain as the absorption near the edge.", "The shift exceeds the gap that it corrects, so the strength of the absorption near the edge is uncertain. Where that absorption is strong, the index is uncertain too, even at long wavelengths. In a magnet one shift for all transitions is crude, and those within an ion's own shell, which colour many such crystals, are missing. Its magnetic order, with its orbitals, has less symmetry than the given structure, and so adds to any difference between polarisations. Domains, or warmth, would average that part out. With Np and Pu, spin–orbit coupling could lower the edge by anything from almost nothing to about 1.2 eV, and no value from this spectrum is corrected for that. If p, d or f levels of Np and Pu form a band edge, spin–orbit coupling mixes them, which can brighten a weak or forbidden transition, though not one that parity forbids. r²SCAN misplaces the f levels of Np and Pu, so the transitions from or to them are unreliable.", "The order of its spins splits polarisations that the given structure makes alike, so the spread of the onsets is unsure, and the birefringence may owe something to that order.", "The remaining notes are on the crystal's structure and ground state.", "In its magnetic order, a distortion shifts atoms by up to 0.03 Å, which is averaged out in the structure that is given.", "The ground state's band edges weren't searched for again with spin–orbit coupling, so its gap with that may be too wide."]}, "run_times": {"this_property": ["HSE06 single point with band energies (36 atoms, 24 k-points, bands at 2 k-points, spin-polarised): 69 min on 32 vCPUs (Intel Xeon).", "PBEsol+U single point, 2 runs (36 atoms, 9 k-points, spin-polarised): 44 s to 4.2 min each on 4 vCPUs (Intel Xeon).", "PBEsol+U search for the lowest filling of the orbitals (36 atoms, 9 k-points, spin-polarised, light settings): 22 min on 4 vCPUs (Intel Xeon).", "HSE06 single point with band energies, with its SCF unconverged, 2 runs (36 atoms, 24 k-points, bands at 2 k-points, spin-polarised): 8.7 to 18 min each on 32 vCPUs (Intel Xeon).", "r²SCAN single point with independent-particle optics, 2 runs (36 atoms, 128 k-points, spin-polarised): 11 min (1 k-point for the optics, 190 empty bands) and 1.7 h (248 empty bands, k·p interpolation between the k-points) on 16 vCPUs (Intel Xeon).", "Together these used 83 vCPU-hours."]}}